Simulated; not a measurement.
{"formula": "Sr3Al3Ge2SbO14", "space_group": "P321", "property": "point defect", "of": {"defect": "Ga on Ge's site"}, "method": {"name": "r²SCAN supercell at one k-point, searched from several starting structures in PBEsol, relaxed in VASP, given its energies by single points in our DFT code, corrected for its size, and set against HSE06's band edges", "program": "VASP 6.6.1 for the supercells' structures, with our DFT code for their energies, our DFT code for the band edges and the permittivity, and pydefect 0.10.1 for the correction", "known_error": "Twenty-four acceptors' levels were 0.26 eV from measured ones on average, and mostly too deep; formation energies were 0.5 eV off for Schottky and Frenkel pairs, nearly all in halides, and a like calculation of neutral oxygen vacancies was 0.8 eV off. All those tests but the oxygen vacancies' had VASP's energies for the supercells, and not our DFT code's. The cells weren't relaxed again in our DFT code, which would usually change the energies only slightly. A capture's relaxation and emission peak are more sensitive to that."}, "notes": ["Charges from +3 to −1 were calculated, in a supercell of 69 atoms whose images lie 9.7 Å apart. There, at one mean-value k-point, away from Γ, VASP relaxed 19 defect structures with PBEsol, and then, with r²SCAN, the best at each charge that the defect held. A relaxation stops, often at its first step in the second functional, once it is predicted to gain under 4 meV more in the first or 8 meV in the second, and that gain is counted. One that runs out of steps may have up to 50 meV left. The size correction (after Kumagai and Oba) uses a static permittivity of 9.5 to 12.5 by axis.", "The remaining notes are on the crystal's structure and ground state.", "The gap in r²SCAN is typically 20 to 30% too narrow, by our tests."], "structure": {"cell": {"a": 8.311, "c": 5.051}, "sites": [["Sr", "3e", 0.4259, 0, 0], ["Al", "3f", 0.7512, 0, 0.5], ["Ge", "2d", "1/3", "2/3", 0.4771], ["Sb", "1a", 0, 0, 0], ["O", "2d", "1/3", "2/3", 0.8167], ["O", "6g", 0.0968, 0.2195, 0.7633], ["O", "6g", 0.1586, 0.6998, 0.334]], "relaxed_in": "r²SCAN", "starting_structure": "a calculated one from the Materials Cloud three-dimensional crystals database, as copied in the data set Massive Atomic Diversity"}, "values": {"host_band_gap_eV": 5.47, "stable_charges": [1, 0, -1], "further_charges_may_be_stable": true, "transition_levels": [{"charges": "+1/0", "above_valence_band_eV": 0.51, "below_conduction_band_eV": 4.96}, {"charges": "0/-1", "above_valence_band_eV": 1.34, "below_conduction_band_eV": 4.13}], "formation_energy_with_fermi_level_at_valence_band_top_eV": {"+2": null, "+1": null, "0": 1.95, "-1": 3.29}, "formation_energy_with_fermi_level_in_mid_gap_eV": 0.55, "growth_for_these_energies": {"favours_the_defect": "most", "chemical_potentials_from_elements_at_0_K_eV": {"Ga": -3.69, "Ge": -4.01}, "in_equilibrium_with": ["O₂ gas at 1000 K and 1 bar", "solid Sr₂Sb₂O₇ from the Materials Project", "solid SrGa₃Al₉O₁₉ (structure by analogy)", "solid Sr₂AlSbO₆ from the Materials Project", "solid Sr₂Ga₂GeO₇ from our own calculations"]}, "unpaired_electrons": {"+1": null, "0": 1, "-1": 0}, "capture_of_a_carrier": {"charge_before": 0, "captures": "electron", "zero_phonon_line_eV": 4.13, "relaxation_energy_eV": 1.27, "mean_phonon_energy_meV": 50, "huang_rhys_factor": null, "classical_barrier_to_nonradiative_capture_eV": null, "emission_peak_if_radiative_eV": 2.86, "emission_width_at_300_K_eV": 0.68}}, "ground_state": {"method": "r²SCAN", "program": "our DFT code", "energy_above_hull_meV_per_atom": 0, "magnetic_order": "none"}, "notes_on_the_results": {"notes": ["Aligned by the mean electrostatic potential, HSE06's valence-band top lies 0.83 eV below r²SCAN's, and its conduction-band bottom 0.30 eV above r²SCAN's, whose gap is 4.34 eV with the supercell's settings. These values leave out spin–orbit coupling, which hardly changes the ground state's gap. Unless it is said below, a deep level stays put while those edges move, so its depth changes by that edge's shift.", "The formation energies and levels are from single points in our DFT code with r²SCAN, at the same k-point, on the structures that VASP relaxed: the perfect cell's and the defect's at charges of +3, +2, +1, 0 and −1. The elements' energies are our DFT code's too, as the chemical potentials are. The structures, the spins, the orbitals that decide which states count and the relaxation that follows a capture are VASP's. So are r²SCAN's own gap and band edges above, and the energy by which the perfect crystal traps a carrier, which therefore compares only roughly with the energies here.", "At a charge of −1, it has 4 O at 1.81 to 1.86 Å, where Ge had 4 O at 1.72 to 1.76 Å. At a charge of 0, with one unpaired electron and 73% of the atoms' spin on one O, it has 4 O at 1.81 to 1.86 Å, where Ge had 4 O at 1.72 to 1.76 Å. At a charge of +1, it has 4 O at 1.75 to 1.94 Å, where Ge had 4 O at 1.72 to 1.76 Å, and lies 0.4 Å off the site, and one O atom has moved 1.0 Å off its site, and two O have formed a bond of 1.55 Å.", "At a charge of 0 the defect can capture an electron from the conduction-band bottom, which frees 4.13 eV. The atoms then move, by 3.8 amu^½ Å in mass-weighted distance, and give 1.27 eV to phonons, so the emission peaks at 2.86 eV. Of that relaxation, 0.45 eV is the correction for the cell's size, mostly for the ions' polarisation beyond it. The motion and its forces are only those within the cell. By the forces that set off that motion, the phonons' mean energy is 50 meV. That makes the band 0.59 eV wide at half its height in the cold, and 0.68 eV at 300 K. The classical barrier to capture and the Huang–Rhys factor are too sensitive to the small forces that were left on the initial structure to be given. Any error in HSE06's gap passes into these energies. Stiff modes rule the phonons' mean energy, so a Huang–Rhys factor made from it would be a lower bound. The electron is taken from its band's edge, though by this method it first traps itself in this crystal, by 0.36 eV, which would lower the zero-phonon line by as much. In our tests in GaN, this method's emission peaks were 0.15 to 0.9 eV too low.", "O₂ is taken as no richer than at 1000 K and 1 bar, and all else is at 0 K. With the Fermi level less than 2.18 eV below the conduction-band bottom its energy is below zero, so it would form until it had pushed the Fermi level back.", "At a charge of +2, where it isn't stable, the last carriers may be the band's own, which only so small a cell holds near the defect. The level (+1/0) lies inside r²SCAN's own valence band, and would leave the gap if it moved with that edge to HSE06's. By this method, the last hole at a charge of +1 is bound hardly more deeply, if at all, than one that traps itself in the perfect crystal, which gains 0.85 eV with its self-interaction avoided. So it may belong or pass to the host, and that charge may not be stable. No charge more negative than −1 was calculated, so any level at which this Ga takes electrons into its own s shell is missing. This Ga has no valence electron left to give once the defect's charge is −1, so at +1 the further holes are on the host's atoms. Only the nearest neighbours are listed, so longer bonds may be left out. HSE06 often makes so wide a gap too narrow, by a few tenths of an eV or, in the widest, by over 2 eV, so levels may lie further from one edge or both than is given, and one just inside the true gap may be missed. The edges' error also passes into the formation energies of charged states, and of those with a shallow or localised carrier.", "With two or more holes, this defect may have a lower structure than the search found, since two O atoms can then bond, and not every pair was tried. So the values that this is likeliest to change aren't given, and the others are for the structures that were found."]}, "run_times": {"this_property": ["Our DFT code, r²SCAN single point (23 atoms, 36 k-points): 21 s on 4 vCPUs (Intel Xeon Platinum 8259CL).", "Our DFT code, HSE06 single point with band energies (23 atoms, 36 k-points, bands at 2 k-points): 74 s on 16 vCPUs (AMD EPYC).", "Our DFT code, r²SCAN single point with band energies (23 atoms, 72 k-points, bands at 4 k-points): 18 s on 4 vCPUs (AMD EPYC).", "Our DFT code, r²SCAN DFPT Γ-point phonons, permittivity and Born charges with their ground state (23 atoms, 36 k-points, further k-points of its own for the field's response): 71 s on 16 vCPUs (AMD EPYC).", "pydefect, finite-size charge corrections, 22 runs: 2 to 3 s each on 4 vCPUs (AMD EPYC), summing to 63 s.", "Our DFT code, r²SCAN single point, 6 runs (69 atoms, 1 k-point): from 22 s (charged cell) to 57 s on 4 vCPUs (Intel Xeon), summing to 3.6 min.", "Its runs, timed or not, include those on the perfect crystal, and any on an element, but not those behind its hull of competing phases."]}}